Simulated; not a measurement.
{"formula": "LiThNS", "space_group": "P4/nmm", "property": "electric field gradients and quadrupole couplings", "method": {"name": "r²SCAN", "program": "dft", "known_error": "In our tests on 74 crystals, 83 quadrupole couplings of various elements lay typically 10% from the measured ones, and within 25% four times in five, though small ones can be far off."}, "notes": ["The gradients are for atoms at rest. Vzz is the tensor's principal value of largest size. A coupling is the size of eQVzz/h, for the isotope's tabulated quadrupole moment Q (Stone, IAEA, INDC(NDS)-0833, 2021).", "Spin–orbit coupling is left out, which can move the gradients at and beside Th. In our tests it moved some heavy elements' by next to nothing, and Bi's in Bi₂Se₃ by over half.", "We haven't compared a gradient at Th with measurement, so the known error doesn't cover it.", "The remaining notes are on the crystal's structure and ground state.", "The gap in r²SCAN is typically 20 to 30% too narrow, by our tests."], "structure": {"origin_choice": 2, "cell": {"a": 4.009, "c": 8.775}, "sites": [["Li", "2a", 0.75, 0.25, 0], ["Th", "2c", 0.25, 0.25, 0.3657], ["N", "2b", 0.75, 0.25, 0.5], ["S", "2c", 0.25, 0.25, 0.8393]], "relaxed_in": "r²SCAN", "starting_structure": "a calculated one from the Alexandria database"}, "values": {"sites": {"Li": {"Vzz_1e21_V_per_m2": 0.007, "asymmetry": 0.0, "isotope": "7Li", "quadrupole_coupling_size_MHz": 0.0068, "highest_NQR_line_MHz": 0.0034}, "Th": {"Vzz_1e21_V_per_m2": 35.1, "asymmetry": 0.0, "isotope": "229Th", "quadrupole_coupling_size_MHz": 2639, "highest_NQR_line_MHz": 792}, "N": {"Vzz_1e21_V_per_m2": 0.69, "asymmetry": 0.0, "Vzz_axis": "along c", "isotope": "14N", "quadrupole_coupling_size_MHz": 0.342, "highest_NQR_line_MHz": 0.256}, "S": {"Vzz_1e21_V_per_m2": -1.22, "asymmetry": 0.0, "isotope": "33S", "quadrupole_coupling_size_MHz": 2.04, "highest_NQR_line_MHz": 1.02}}}, "ground_state": {"method": "r²SCAN", "program": "dft", "energy_above_hull_meV_per_atom": 34, "magnetic_order": "none"}, "notes_on_the_results": {"notes": ["By Löwdin's projections, N's p orbital along the axis of Vzz holds 1.36 electrons, and the two across it 1.35 each on average. These counts move charge from anions to cations, so they compare only between sites with like neighbours, and to about 0.03 electron. In our tests an imbalance of under 0.2 electron followed the gradient poorly."]}, "run_times": {"this_property": ["r²SCAN single point with electric field gradients (8 atoms, 294 k-points): 15 s on 4 vCPUs (Intel Xeon).", "r²SCAN single point (8 atoms, 294 k-points): 13 s on 4 vCPUs (Intel Xeon).", "Together these used 1.9 vCPU-minutes."]}}